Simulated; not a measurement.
{"material": "amorphous Ti₆₆La₃₄ oxide", "nominal_atomic_percent": {"La": 12.01, "O": 64.66, "Ti": 23.32}, "how_its_cells_were_made": "The learned potential PET-MAD-S 1.6 cooled 6 melts of about 100 atoms (starting temperature 3200 to 4100 K) at 70 to 90 K/ps, with its pressure corrected to DFT's, to 45% of their starting temperature, and then to 300 K in a few ps. VASP, in r²SCAN+rVV10 without spin, then relaxed each glass's atoms and volume at 0 K. Springs kept the hot anions from pairing. So fast a quench leaves more disorder than a real glass has, and the composition may really crystallise or unmix.", "cell": "Number 6 of 6. One cell's values scatter about the glass's.", "atoms_in_the_cell": {"La": 12, "O": 64, "Ti": 23}, "structure": {"method": "A learned potential's quench, last relaxed in r²SCAN+rVV10 by our DFT code.", "cubic_cell_side_angstrom": 10.892, "positions_angstrom": {"La": [[10.14, 8.05, 3.27], [4.19, 4.42, 6.1], [2.85, 8.19, 6.06], [1.88, 5.1, 3.0], [3.61, 4.97, 10.33], [5.02, 0.1, 1.25], [10.4, 10.68, 8.5], [4.17, 0.92, 5.07], [7.61, 2.33, 5.97], [1.03, 1.36, 1.64], [8.97, 4.11, 2.75], [6.23, 0.11, 8.41]], "O": [[10.04, 9.41, 5.35], [3.44, 7.56, 10.86], [6.5, 8.53, 8.66], [4.07, 9.41, 4.09], [8.24, 0.04, 6.89], [0.78, 3.8, 6.33], [5.34, 6.45, 9.32], [8.17, 4.2, 10.57], [4.03, 4.69, 1.81], [4.05, 1.87, 2.45], [5.77, 4.01, 10.05], [5.63, 1.61, 6.87], [8.72, 8.82, 1.49], [1.71, 0.78, 4.15], [1.38, 6.79, 7.48], [2.77, 3.98, 8.35], [7.99, 9.42, 4.09], [1.85, 3.63, 0.69], [5.58, 1.41, 10.39], [2.75, 10.3, 1.67], [6.04, 7.77, 3.05], [6.11, 6.08, 1.04], [5.19, 5.19, 3.95], [2.43, 5.88, 5.3], [10.74, 2.18, 8.54], [10.75, 5.39, 1.68], [10.35, 7.77, 9.71], [0.29, 3.09, 3.42], [9.17, 8.65, 7.66], [5.99, 8.81, 0.61], [2.79, 3.35, 4.32], [2.56, 1.99, 6.48], [3.93, 10.17, 7.16], [5.56, 2.78, 4.55], [10.88, 6.05, 4.41], [8.44, 9.89, 9.88], [7.6, 7.24, 6.16], [10.7, 0.09, 10.86], [1.7, 9.21, 9.42], [10.01, 5.97, 7.09], [8.4, 1.85, 3.82], [10.74, 1.26, 5.82], [1.4, 6.14, 10.23], [3.33, 7.15, 2.83], [8.4, 4.49, 5.04], [9.93, 10.83, 2.52], [7.83, 6.28, 8.57], [6.26, 9.43, 5.97], [4.31, 9.91, 9.75], [1.36, 10.1, 6.91], [8.03, 1.82, 9.52], [8.39, 6.47, 2.7], [6.56, 3.11, 1.78], [2.23, 1.16, 9.02], [4.53, 6.88, 6.77], [8.57, 3.76, 7.61], [8.02, 7.03, 10.79], [6.14, 0.06, 3.46], [6.37, 5.08, 6.9], [10.18, 2.9, 0.69], [10.49, 4.68, 9.38], [1.41, 9.0, 4.18], [1.14, 8.14, 1.6], [7.71, 0.59, 1.3]], "Ti": [[0.7, 5.61, 6.01], [7.4, 7.47, 1.63], [2.84, 10.42, 8.58], [8.28, 9.27, 6.12], [0.57, 10.59, 5.33], [9.27, 3.16, 9.13], [5.03, 3.31, 2.86], [6.17, 6.9, 7.43], [1.68, 2.64, 7.89], [0.07, 6.39, 8.71], [6.98, 5.56, 10.15], [5.08, 8.24, 10.11], [6.8, 2.68, 10.8], [8.27, 5.43, 6.54], [2.6, 8.91, 2.79], [8.41, 8.11, 9.26], [1.63, 7.91, 10.74], [0.25, 4.37, 0.27], [9.13, 10.44, 0.67], [6.04, 9.25, 4.21], [4.93, 6.25, 2.58], [1.18, 2.48, 4.89], [8.15, 0.29, 3.12]]}}, "density": {"method": "The volume that VASP's r²SCAN+rVV10 gave after the learned potential's quench.", "known_error": "It was 4% from the measured density (root mean square) in 45 oxide glasses and dense films.", "g_per_cm3": 4.87}, "thermal_conductivity": {"method": "Calculated by the harmonic theory of Allen and Feldman, in r²SCAN+rVV10 without spin, by our plane-wave PAW DFT code. That relaxed the cell's atoms again at its volume, to 0.003 eV/Å, and found its force constants by perturbation theory, at 500 eV and Γ. They were interpolated to 4×4×4 wavevectors, with the long-ranged forces of the Born charges. A mode's diffusivity sums its couplings to the others by the heat flux, and we gave that sum's delta function a Gaussian's standard deviation of 1.1 meV, which is four spacings of the lower half of the modes. The modes have Bose–Einstein statistics, and the structure is frozen at every temperature. Anharmonicity, the long free paths of sound waves, any electrons' heat and a film's interfaces are left out.", "known_error": "It usually reads low, and it failed its check on films. For about 55 bulk oxide glasses at room temperature, it gave a median 0.8 of the measured value, and 0.65 to 1.1 for eight in ten. About a quarter of those were measured as diffusivities, which we multiplied by our own heat capacities. For 19 oxide and nitride films the median was 0.8 too, but that range was 0.5 to 1.6, and it predicted the changes between one laboratory's films no better than assuming none. In–Zn and In–Ga–Zn oxides read 0.45 to 0.75, and no oxide of Hf or Zr could be checked. Other temperatures are nearly unchecked, and the cold values can be much lower still, as Si₃N₄'s was at 100 K.", "at_300_k_w_per_m_k": 0.856, "along_x_y_and_z_at_300_k_w_per_m_k": [0.871, 0.867, 0.831], "by_temperature_w_per_m_k": {"100 K": 0.407, "150 K": 0.575, "200 K": 0.7, "250 K": 0.791, "300 K": 0.856, "400 K": 0.939, "500 K": 0.986, "600 K": 1.01}}, "dielectric_response": {"method": "Perturbation theory in r²SCAN+rVV10 by our DFT code, on a shifted 2×2×2 mesh, with the ions' part from the harmonic modes at Γ. One soft mode can dominate that part in a cell.", "known_error": "These weren't themselves checked against measurements. In 356 oxide cells both constants were a median 2% above those of a method in VASP, whose static constant erred by about 25% against measured oxides. That one was 1.6 to 1.8 times too high for five of nine films with much La or Zr, and only 0.4 to 0.6 of the four highest measured constants, those of Nb₂O₅, SrTa₂O₆, LaLuO₃ and a bismuth borate.", "electronic_dielectric_constant": 4.76, "static_dielectric_constant": 24.9, "mean_born_charges_e": {"La": 4.41, "O": -2.53, "Ti": 4.73}}, "run_times": ["r²SCAN+rVV10 relaxation, perturbation theory with a field and Allen–Feldman sums in our DFT code (99 atoms): 538 s on 16 vCPUs (AMD EPYC)."]}